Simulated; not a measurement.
{"material": "amorphous BeTiO₃ on GaN", "family": "amorphous insulators on GaN and silicon carbide", "design": {"channel": "GaN", "host": "Ti", "guest": "Be", "share": 0.5, "nitrogen": 0}, "what": "one cell of amorphous BeTiO₃", "formula": "Be24Ti24O72", "method": "Quenched from the melt with the learned potential PET-MAD, which also gave the vibrations, and relaxed with its cell in r²SCAN (our DFT code). The gap with vibrations is from one snapshot, so its difference from the gap at rest is noisy. A gap is at Γ. It passes over one filled level for every 20 anions, and up to as many empty ones that are spread over fewer than ten atoms. The optical permittivity is from r²SCAN in VASP.", "check_against_measurements": {"summary": "Barriers for holes were compared with 18 photoemission values from three groups, mostly of simple oxides on GaN. A change of insulator within one group's values was 0.63 eV off, against 1.03 eV for predicting no change, but among the metal oxides alone it was hardly better than predicting no change. Barriers for electrons failed the same check (1.6 eV off, no better than no change), and oxynitrides, the interface's own dipole and the other properties are unchecked.", "properties": {"barrier for holes": {"bar": "missed, with an error in a change of 0.63 eV, where 0.5 was allowed and predicting no change gives 1.03", "least_change_taken_as_resolved": "0.65 eV"}}, "failed": {"barrier for electrons": "an error in a change of 1.63 eV, against a bar of 0.50 and 1.60 for predicting no change"}}, "known_limit": "Against 12 measured cases on GaN and SiC, ten of this method's conduction edges were within about 0.8 eV, as often high as low. MgO's was about 3 eV too low, and that of an oxide of Al and Ti 1.5 eV too high. So a change in the barrier for electrons between insulators was no better than predicting none.", "caveats": ["By our own rule, a cell is partly crystallised if its cations' strongest Bragg peak is over half a perfect crystal's. Glassy ones have 0.15 to 0.4 of it, and some lie between.", "The hybrid's gaps of these glasses can miss those of real films by about 2 eV either way. Silica's is 9.9 eV against a measured 8.9 (Afanas'ev and Stesmans, 2000), and MgO's barriers on GaN are 2.3 eV for holes and 0.1 for electrons, against a measured 1.2 and 2.8 (Supardan and colleagues, 2019)."], "quench_ps": 15.0, "partly_crystallised": false, "density_g_cm3": 3.183, "optical_permittivity_zz": 4.25, "gap_ev": {"r2scan": 3.389, "hse06": 4.631, "dielectric_dependent_pbe0": 5.258, "dielectric_dependent_pbe0_with_vibrations": 4.721}, "cations": {"Be": {"anions_around": 3.667, "median_bond_angstrom": 1.594}, "Ti": {"anions_around": 5.542, "median_bond_angstrom": 1.921}}, "largest_force_left_ev_angstrom": 0.037, "structure_from_learned_potential": {"lattice_angstrom": [[11.015, 0.0, 0.0], [0.0, 11.015, 0.0], [0.0, 0.0, 11.015]], "sites_fractional": [["O", 0.0834, 0.0157, 0.7202], ["Be", 0.2958, 0.0348, 0.3637], ["O", 0.4332, 0.0764, 0.3729], ["O", 0.6825, 0.2332, 0.2533], ["Be", 0.9381, 0.4879, 0.2813], ["O", 0.9968, 0.8778, 0.2347], ["Be", 0.1085, 0.1859, 0.4279], ["Ti", 0.6068, 0.6503, 0.8235], ["O", 0.1817, 0.5723, 0.5319], ["Be", 0.7784, 0.4499, 0.128], ["O", 0.7984, 0.1901, 0.9255], ["O", 0.0886, 0.2497, 0.7653], ["O", 0.7511, 0.3315, 0.6698], ["Ti", 0.1487, 0.1761, 0.1617], ["O", 0.6362, 0.0065, 0.2526], ["O", 0.309, 0.4895, 0.7587], ["O", 0.9509, 0.6601, 0.5006], ["O", 0.6974, 0.3822, 0.0199], ["Ti", 0.2309, 0.6231, 0.7081], ["Ti", 0.056, 0.3191, 0.9069], ["O", 0.1381, 0.8915, 0.9207], ["O", 0.5362, 0.7628, 0.7182], ["O", 0.2558, 0.8979, 0.3959], ["O", 0.4903, 0.8013, 0.3657], ["O", 0.2375, 0.1405, 0.4343], ["Be", 0.8007, 0.4791, 0.9307], ["Ti", 0.3375, 0.4378, 0.2291], ["O", 0.5448, 0.4682, 0.6971], ["Be", 0.4574, 0.6848, 0.2973], ["Be", 0.0279, 0.9521, 0.8379], ["O", 0.6164, 0.2738, 0.8271], ["Ti", 0.6436, 0.8936, 0.6511], ["O", 0.9234, 0.6248, 0.2398], ["Be", 0.2939, 0.4996, 0.4576], ["Ti", 0.9305, 0.7812, 0.6213], ["O", 0.7566, 0.9101, 0.072], ["O", 0.0585, 0.6103, 0.7607], ["Be", 0.5872, 0.4261, 0.0958], ["O", 0.1651, 0.43, 0.1911], ["Ti", 0.9419, 0.7491, 0.3458], ["O", 0.7683, 0.7784, 0.6471], ["O", 0.4929, 0.6884, 0.1624], ["O", 0.0491, 0.2172, 0.5495], ["Ti", 0.5404, 0.9479, 0.4065], ["O", 0.3326, 0.0868, 0.9486], ["Ti", 0.8476, 0.2194, 0.2767], ["O", 0.2553, 0.7921, 0.1312], ["Be", 0.8225, 0.9592, 0.4475], ["O", 0.9723, 0.4461, 0.6174], ["Be", 0.614, 0.1302, 0.1862], ["Ti", 0.2216, 0.7557, 0.4843], ["O", 0.4245, 0.8488, 0.9583], ["O", 0.4894, 0.9215, 0.5733], ["O", 0.0638, 0.2339, 0.2998], ["O", 0.5664, 0.1707, 0.0548], ["Ti", 0.4118, 0.2153, 0.0114], ["Be", 0.1443, 0.2755, 0.639], ["O", 0.4741, 0.5973, 0.9236], ["O", 0.1319, 0.8078, 0.6112], ["O", 0.3924, 0.3151, 0.8701], ["O", 0.6904, 0.9639, 0.5019], ["O", 0.2764, 0.2849, 0.6148], ["Be", 0.033, 0.5329, 0.506], ["Ti", 0.634, 0.3833, 0.3488], ["O", 0.8766, 0.3827, 0.2103], ["O", 0.6485, 0.4751, 0.2135], ["O", 0.8645, 0.1122, 0.1428], ["Ti", 0.8305, 0.857, 0.9377], ["Ti", 0.8783, 0.3083, 0.5729], ["O", 0.0217, 0.4577, 0.3862], ["Be", 0.8993, 0.1162, 0.0021], ["Be", 0.1191, 0.3832, 0.3196], ["Be", 0.9756, 0.4957, 0.7481], ["O", 0.4008, 0.4503, 0.5368], ["O", 0.4671, 0.3349, 0.3273], ["O", 0.9368, 0.763, 0.0165], ["O", 0.1991, 0.0328, 0.2183], ["O", 0.2434, 0.697, 0.8594], ["O", 0.3417, 0.7138, 0.6018], ["O", 0.362, 0.5743, 0.331], ["Be", 0.417, 0.8282, 0.657], ["Ti", 0.418, 0.345, 0.6874], ["O", 0.2997, 0.239, 0.1413], ["Be", 0.1615, 0.5078, 0.0701], ["Ti", 0.3738, 0.2498, 0.4559], ["O", 0.9322, 0.4231, 0.8643], ["O", 0.2526, 0.3765, 0.3812], ["O", 0.6802, 0.0132, 0.7597], ["Ti", 0.3011, 0.9303, 0.8957], ["O", 0.3009, 0.5557, 0.0759], ["O", 0.7971, 0.8375, 0.337], ["O", 0.9336, 0.8986, 0.5132], ["O", 0.1236, 0.7252, 0.3478], ["O", 0.8784, 0.1544, 0.6693], ["O", 0.9599, 0.8177, 0.7964], ["O", 0.4899, 0.2389, 0.5774], ["O", 0.8301, 0.551, 0.045], ["Be", 0.9328, 0.6334, 0.0871], ["Be", 0.6602, 0.4039, 0.7557], ["Be", 0.1793, 0.9267, 0.6778], ["Ti", 0.1624, 0.8606, 0.2438], ["O", 0.7191, 0.5209, 0.8209], ["O", 0.9233, 0.0031, 0.9193], ["O", 0.0686, 0.6038, 0.0294], ["O", 0.6997, 0.756, 0.8946], ["O", 0.8547, 0.0725, 0.3631], ["O", 0.312, 0.9165, 0.7292], ["O", 0.4506, 0.3954, 0.0783], ["Be", 0.6709, 0.2547, 0.9654], ["Be", 0.5309, 0.4948, 0.5592], ["O", 0.1826, 0.4119, 0.9533], ["O", 0.0453, 0.1957, 0.0244], ["Be", 0.0177, 0.1303, 0.6762], ["Ti", 0.355, 0.4727, 0.9298], ["Ti", 0.0733, 0.7205, 0.9053], ["Ti", 0.3873, 0.713, 0.0519], ["Ti", 0.7411, 0.1693, 0.7704], ["Ti", 0.7982, 0.9618, 0.2201], ["O", 0.6255, 0.4961, 0.4618], ["O", 0.7994, 0.3138, 0.4291]]}, "structure_after_r2scan": {"lattice_angstrom": [[11.017, -0.156, 0.003], [-0.156, 10.832, 0.216], [0.003, 0.216, 11.011]], "sites_fractional": [["O", 0.0945, 0.042, 0.7105], ["Be", 0.2948, 0.0382, 0.3552], ["O", 0.4341, 0.0803, 0.3673], ["O", 0.6778, 0.2296, 0.2636], ["Be", 0.9373, 0.4884, 0.2768], ["O", 0.0081, 0.8781, 0.2209], ["Be", 0.1087, 0.184, 0.432], ["Ti", 0.6075, 0.6478, 0.8212], ["O", 0.1823, 0.5744, 0.5295], ["Be", 0.7791, 0.4505, 0.1237], ["O", 0.7987, 0.191, 0.928], ["O", 0.0881, 0.2718, 0.7769], ["O", 0.7505, 0.328, 0.6736], ["Ti", 0.1453, 0.1934, 0.167], ["O", 0.6373, 0.9966, 0.2559], ["O", 0.3104, 0.4867, 0.759], ["O", 0.9691, 0.6814, 0.4957], ["O", 0.6971, 0.3786, 0.0209], ["Ti", 0.2323, 0.621, 0.7086], ["Ti", 0.0495, 0.3309, 0.9104], ["O", 0.1376, 0.8937, 0.909], ["O", 0.5337, 0.7583, 0.712], ["O", 0.2659, 0.8937, 0.3796], ["O", 0.4945, 0.7948, 0.3793], ["O", 0.2346, 0.1309, 0.4383], ["Be", 0.7994, 0.4796, 0.9255], ["Ti", 0.3386, 0.4337, 0.2308], ["O", 0.5383, 0.4575, 0.6964], ["Be", 0.4616, 0.6822, 0.3055], ["Be", 0.0332, 0.9672, 0.8343], ["O", 0.6109, 0.2634, 0.832], ["Ti", 0.6447, 0.8905, 0.6523], ["O", 0.9178, 0.6243, 0.2295], ["Be", 0.2894, 0.4955, 0.4564], ["Ti", 0.9319, 0.7934, 0.6243], ["O", 0.7635, 0.8978, 0.0799], ["O", 0.0558, 0.6199, 0.753], ["Be", 0.5899, 0.4232, 0.096], ["O", 0.1614, 0.4166, 0.188], ["Ti", 0.9568, 0.7447, 0.3294], ["O", 0.7714, 0.7734, 0.6401], ["O", 0.5003, 0.6968, 0.1707], ["O", 0.0397, 0.2017, 0.549], ["Ti", 0.5362, 0.9481, 0.4122], ["O", 0.3356, 0.0772, 0.9613], ["Ti", 0.845, 0.2213, 0.2795], ["O", 0.2693, 0.8142, 0.1031], ["Be", 0.8247, 0.9613, 0.4549], ["O", 0.9644, 0.4544, 0.6118], ["Be", 0.6108, 0.1261, 0.1959], ["Ti", 0.2138, 0.7592, 0.4812], ["O", 0.4439, 0.8437, 0.9444], ["O", 0.489, 0.9322, 0.579], ["O", 0.0572, 0.2344, 0.3068], ["O", 0.5678, 0.1656, 0.0637], ["Ti", 0.4141, 0.211, 0.0193], ["Be", 0.1365, 0.199, 0.6682], ["O", 0.4767, 0.5981, 0.9259], ["O", 0.1333, 0.8346, 0.5982], ["O", 0.3866, 0.3108, 0.8771], ["O", 0.689, 0.9636, 0.501], ["O", 0.2696, 0.2502, 0.6346], ["Be", 0.0343, 0.5381, 0.5035], ["Ti", 0.6329, 0.3834, 0.351], ["O", 0.8794, 0.3836, 0.2045], ["O", 0.6527, 0.4752, 0.2113], ["O", 0.8572, 0.1131, 0.1449], ["Ti", 0.8284, 0.8652, 0.9372], ["Ti", 0.8794, 0.3063, 0.5754], ["O", 0.0217, 0.466, 0.3825], ["Be", 0.9011, 0.1203, 0.0051], ["Be", 0.1142, 0.3828, 0.3225], ["Be", 0.9712, 0.5013, 0.7408], ["O", 0.3891, 0.4349, 0.5396], ["O", 0.4633, 0.3362, 0.3282], ["O", 0.9385, 0.7649, 0.0037], ["O", 0.1989, 0.0431, 0.2195], ["O", 0.245, 0.6948, 0.8571], ["O", 0.3341, 0.7238, 0.6023], ["O", 0.3627, 0.5697, 0.3327], ["Be", 0.4135, 0.835, 0.6609], ["Ti", 0.4042, 0.3298, 0.6944], ["O", 0.3041, 0.2429, 0.1442], ["Be", 0.1645, 0.5106, 0.072], ["Ti", 0.3712, 0.2451, 0.463], ["O", 0.9262, 0.4332, 0.8607], ["O", 0.2454, 0.3719, 0.3847], ["O", 0.684, 0.0015, 0.7675], ["Ti", 0.3088, 0.9226, 0.9048], ["O", 0.3057, 0.5579, 0.0835], ["O", 0.8228, 0.8433, 0.357], ["O", 0.9297, 0.9489, 0.5535], ["O", 0.1344, 0.7221, 0.3285], ["O", 0.8666, 0.1462, 0.6661], ["O", 0.9622, 0.8331, 0.7871], ["O", 0.4864, 0.2322, 0.5809], ["O", 0.8285, 0.5543, 0.0364], ["Be", 0.9336, 0.6347, 0.0783], ["Be", 0.6541, 0.3975, 0.7543], ["Be", 0.1877, 0.9419, 0.6766], ["Ti", 0.1747, 0.8653, 0.2269], ["O", 0.7132, 0.5174, 0.8172], ["O", 0.9299, 0.0109, 0.9197], ["O", 0.0725, 0.6094, 0.0321], ["O", 0.7029, 0.7583, 0.8856], ["O", 0.8555, 0.0739, 0.3652], ["O", 0.315, 0.923, 0.7353], ["O", 0.4537, 0.3966, 0.0785], ["Be", 0.6704, 0.2495, 0.9684], ["Be", 0.5217, 0.4836, 0.5602], ["O", 0.1842, 0.4224, 0.9561], ["O", 0.0428, 0.201, 0.0324], ["Be", 0.9778, 0.0726, 0.6175], ["Ti", 0.3536, 0.471, 0.9323], ["Ti", 0.0744, 0.7253, 0.8989], ["Ti", 0.4017, 0.7141, 0.0523], ["Ti", 0.7382, 0.1662, 0.7747], ["Ti", 0.7975, 0.9609, 0.2259], ["O", 0.6144, 0.4952, 0.4602], ["O", 0.8007, 0.318, 0.4297]]}, "run_times": ["r²SCAN and HSE06 on the channel's crystal in our DFT code (4 atoms): 11 s on 16 vCPUs (Intel Xeon).", "melt, quench and vibrations of the glass with PET-MAD, 6 runs (120 atoms): 2,001 to 2,997 s each on 4 vCPUs (AMD EPYC, Intel Xeon).", "r²SCAN relaxation of the glass in our DFT code, 6 runs (120 atoms): 255 to 1,014 s each on 16 vCPUs (AMD EPYC, Intel Xeon).", "levels of the glass in our DFT code, once with HSE06 and twice with dielectric-dependent PBE0, 6 runs (120 atoms): 254 to 688 s each on 16 vCPUs (AMD EPYC, Intel Xeon).", "melt and quench of the insulator on the channel with PET-MAD, 10 runs (302 atoms): 736 to 1,907 s each on 16 vCPUs (AMD EPYC, Intel Xeon).", "r²SCAN relaxation of the stack in our DFT code, 10 runs (392 atoms): 367 to 690 s each on 16 vCPUs (AMD EPYC, Intel Xeon)."]}